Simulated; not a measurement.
{"formula": "C12H32Br2CoO10", "space_group": "P-1", "property": "altermagnetism and spin splitting", "method": {"name": "r²SCAN+rVV10", "program": "dft", "known_error": "Its classing of a given order agreed with a second analysis for all 137 antiferromagnets in our tests, so it is as sure as the calculated order and structure."}, "notes": ["The remaining notes are on the crystal's structure and ground state.", "Without a U, the gap in r²SCAN+rVV10 of a compound with moments on an open d shell can be several times too narrow.", "r²SCAN+rVV10 can choose the wrong magnetic order, or give one to a crystal that really has none."], "values": {"is_altermagnet": false, "largest_spin_moment_within_a_sphere_μB": 2.55}, "structure": {"cell": {"a": 6.369, "b": 8.738, "c": 9.543, "alpha": 103.33, "beta": 100.04, "gamma": 91.41}, "sites": [["Co", "1a", 0, 0, 0], ["H", "2i", 0.0085, 0.8408, 0.198], ["H", "2i", 0.0849, 0.583, 0.3444], ["H", "2i", 0.1543, 0.2566, 0.9329], ["H", "2i", 0.1192, 0.7877, 0.7781], ["H", "2i", 0.1799, 0.1702, 0.4716], ["H", "2i", 0.1454, 0.5648, 0.9138], ["H", "2i", 0.2077, 0.8697, 0.5836], ["H", "2i", 0.2431, 0.4145, 0.3366], ["H", "2i", 0.2673, 0.4443, 0.6039], ["H", "2i", 0.3101, 0.153, 0.6494], ["H", "2i", 0.326, 0.8978, 0.8606], ["H", "2i", 0.3359, 0.914, 0.4436], ["H", "2i", 0.3525, 0.629, 0.5748], ["H", "2i", 0.3542, 0.5879, 0.1627], ["H", "2i", 0.3839, 0.6074, 0.8512], ["H", "2i", 0.4082, 0.7619, 0.1029], ["C", "2i", 0.1288, 0.4834, 0.3932], ["C", "2i", 0.1791, 0.1062, 0.5577], ["C", "2i", 0.1966, 0.9327, 0.4962], ["C", "2i", 0.2169, 0.5427, 0.555], ["C", "2i", 0.3176, 0.5539, 0.9286], ["C", "2i", 0.4247, 0.635, 0.0827], ["O", "2i", 0.0143, 0.8684, 0.3855], ["O", "2i", 0.0185, 0.1933, 0.9094], ["O", "2i", 0.0567, 0.6211, 0.6273], ["O", "2i", 0.1718, 0.8816, 0.8558], ["O", "2i", 0.3515, 0.3889, 0.897], ["Br", "2i", 0.3454, 0.1129, 0.1934]], "relaxed_in": "r²SCAN+rVV10", "starting_structure": "a measured one from the Crystallography Open Database"}, "ground_state": {"method": "r²SCAN+rVV10", "program": "dft", "energy_above_hull_meV_per_atom": 158, "magnetic_order": "antiferromagnetic"}, "notes_on_the_results": {"notes": ["In the calculated order, spins are opposed in all of the Co–Co pairs at 6.37 Å and in all at 8.74 Å. The real crystal's pattern can be another.", "It isn't an altermagnet, since a translation takes one spin's atoms to the other's, which makes the two spins' bands the same at every k-point. None of the orders that were searched is one.", "The remaining notes are on the crystal's structure and ground state.", "Its volume ends 6% smaller than in the measured structure from which it began. The calculation leaves out thermal and zero-point expansion."]}}